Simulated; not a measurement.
{"formula": "Tl2F3", "space_group": "C2/m", "property": "electric field gradients and quadrupole couplings", "method": {"name": "r²SCAN", "program": "dft", "known_error": "In our tests on 74 crystals, 83 quadrupole couplings of various elements lay typically 10% from the measured ones, and within 25% four times in five, though small ones can be far off."}, "notes": ["The gradients are for atoms at rest. Vzz is the tensor's principal value of largest size. A site's number counts its element's sites in the structure's order.", "Spin–orbit coupling is left out, which can move the gradients at and beside Tl. In our tests it moved some heavy elements' by next to nothing, and Bi's in Bi₂Se₃ by over half.", "We haven't compared a gradient at Tl1 and Tl2 with measurement, so the known error doesn't cover it.", "The remaining notes are on the crystal's structure and ground state.", "The gap of a halide in r²SCAN is typically 25 to 35% too narrow, by our tests."], "structure": {"cell": {"a": 16.141, "b": 4.527, "c": 5.501, "beta": 99.14}, "sites": [["Tl", "4i", 0.05, 0, 0.3263], ["Tl", "4i", 0.3035, 0, 0.2439], ["F", "4i", 0.0852, 0, 0.971], ["F", "4i", 0.1864, 0, 0.506], ["F", "4i", 0.4152, 0, 0.6556]], "relaxed_in": "r²SCAN", "starting_structure": "a calculated one from the Alexandria database"}, "values": {"sites": {"Tl1": {"Vzz_1e21_V_per_m2": -33.0, "asymmetry": 0.05}, "Tl2": {"Vzz_1e21_V_per_m2": -8.16, "asymmetry": 0.74}, "F1": {"Vzz_1e21_V_per_m2": 9.95, "asymmetry": 0.43, "Vzz_axis": "towards a neighbouring Tl"}, "F2": {"Vzz_1e21_V_per_m2": 5.44, "asymmetry": 0.11, "Vzz_axis": "towards a neighbouring Tl"}, "F3": {"Vzz_1e21_V_per_m2": 7.97, "asymmetry": 0.47, "Vzz_axis": "along b"}}}, "ground_state": {"method": "r²SCAN", "program": "dft", "energy_above_hull_meV_per_atom": 59, "magnetic_order": "none"}, "notes_on_the_results": {"notes": ["By Löwdin's projections, F1's p orbital along the axis of Vzz holds 1.76 electrons, and the two across it 1.91 each on average; F2's p orbital along the axis of Vzz holds 1.81 electrons, and the two across it 1.89 each on average; F3's p orbital along the axis of Vzz holds 1.78 electrons, and the two across it 1.92 each on average. These counts move charge from anions to cations, so they compare only between sites with like neighbours, and to about 0.03 electron. In our tests an imbalance of under 0.2 electron followed the gradient poorly."]}, "run_times": {"this_property": ["r²SCAN single point with electric field gradients (10 atoms, 192 k-points): 19 s on 4 vCPUs (Intel Xeon).", "r²SCAN single point (10 atoms, 192 k-points): 24 s on 4 vCPUs (Intel Xeon).", "Together these used 2.9 vCPU-minutes."]}}